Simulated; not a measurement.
{"formula": "Cr2Pd9Pt", "space_group": "P4/mmm", "property": "relaxed structure and formation energy", "method": {"name": "r²SCAN", "program": "dft", "known_error": "On magnetic metals in our tests, it missed measured formation enthalpies by 0.08 eV per atom and volumes by 2% on average. Its competing phases and elements may have used any of our builds. Put on one zero, their energies agreed within 0.13 meV per atom in nine of ten, but about one magnetic run in fifty ended in another state."}, "notes": ["A learned potential took the relaxation's first steps, and DFT finished it. No distortion of lower symmetry was looked for, except any that an order of spins or orbitals brings, so the crystal may be unstable against one.", "The values with spin–orbit coupling rest on a further run, with no atom moved and the spins started along c. All the others leave it out.", "The hull is built from a list of measured and predicted phases of these elements, in the same method. Most of those were relaxed by a learned potential and then loosely by DFT, which in a few left the potential's cell as it was.", "In our tests the cohesive energies of 22 transition metals missed by 0.4 eV per atom on average, and a compound carries its elements' errors in proportion.", "The states at the Fermi level are averaged over about 0.1 eV.", "A label such as Pd1 counts that element's sites, in the structure's order.", "The formation energy is relative to antiferromagnetic bcc Cr, fcc Pd (ferromagnetic in r²SCAN, unlike the real metal; the moments lower that metal by about 10 meV per Pd atom) and fcc Pt.", "Our list of phases has no other structure of this formula, so none was compared.", "r²SCAN puts the magnetic metals Cr, Fe and Co too low in energy beside many of their compounds, so one that has been made can seem unstable, most of all where that element is among its competing phases. In our tests, the formation energies of CoSb, Co₂P, Zr₂Co, HfCo₂, FeGe, FeSi and Cr₃Si lay about 0.1 to 0.2 eV per atom above measured ones, but those of Pt's alloys with Cr or Fe (CrPt₃, FePt, FePt₃ and Fe₃Pt) lay about as far below.", "r²SCAN can give a metal moments that are too large, or that the real one lacks, and can choose the wrong order."], "values": {"formation_energy_eV_per_atom": -0.113, "energy_above_hull_meV_per_atom": 25, "cohesive_energy_eV_per_atom": 4.24, "band_gap_eV": 0.0, "states_at_fermi_level_per_eV_per_atom": 1.43, "unenhanced_sommerfeld_coefficient_mJ_per_K2_per_mol_of_atoms": 3.37, "density_g_per_cm3": 11.76, "volume_Å3_per_atom": 14.79, "magnetic_order": "antiferromagnetic", "kind_of_order_is_decided_in_this_method": true, "net_moment_μB_per_formula_unit": 0.0, "formation_energy_with_spin_orbit_eV_per_atom": -0.115, "band_gap_with_spin_orbit_eV": 0.0, "states_at_fermi_level_with_spin_orbit_per_eV_per_atom": 1.38, "dimensions_of_bonding": 3, "is_polar": false, "nearest_neighbours_Å": {"Cr–Pd": 2.73, "Pd–Pd": 2.74, "Pd–Pt": 2.75}, "neighbours": {"Cr": "12 Pd (4 at 2.73, 4 at 2.75 and 4 at 2.76 Å) [cuboctahedron]", "Pd1": "4 Pt at 2.75 Å and 8 Pd at 2.79 Å [cuboctahedron]", "Pd2": "8 Pd (4 at 2.74 and 4 at 2.75 Å) and 4 Cr at 2.76 Å [cuboctahedron]", "Pd3": "8 Pd at 2.74 Å and 4 Cr at 2.75 Å [cuboctahedron]", "Pd4": "2 Cr at 2.73 Å, 8 Pd (2 at 2.74, 4 at 2.75 and 2 at 2.79 Å) and 2 Pt at 2.79 Å [cuboctahedron]", "Pt": "12 Pd (4 at 2.75 and 8 at 2.79 Å) [cuboctahedron]"}, "shortest_distances_of_other_pairs_Å": {"Cr–Cr": 3.89, "Pt–Pt": 3.89, "Cr–Pt": 3.92}, "lowest_mixture_of_other_formulas": [{"formula": "CrPd8", "space_group": "I4/mmm", "share_of_atoms": 0.844, "formation_energy_eV_per_atom": -0.078, "structure_is_from": "OQMD"}, {"formula": "CrPt", "space_group": "P4/mmm", "share_of_atoms": 0.125, "formation_energy_eV_per_atom": -0.477, "structure_is_from": "the Materials Project"}, {"formula": "CrPt2", "space_group": "I4/mmm", "share_of_atoms": 0.031, "formation_energy_eV_per_atom": -0.413, "structure_is_from": "our own calculations"}], "energy_above_that_mixture_meV_per_atom": 25}, "structure": {"cell": {"a": 3.889, "c": 11.738}, "sites": [["Cr", "2g", 0, 0, 0.3336], ["Pd", "1c", 0.5, 0.5, 0], ["Pd", "2e", 0, 0.5, 0.5], ["Pd", "2h", 0.5, 0.5, 0.3356], ["Pd", "4i", 0, 0.5, 0.1708], ["Pt", "1a", 0, 0, 0]], "relaxed_in": "r²SCAN", "before_relaxation": {"source": "a calculated one from the Alexandria database", "space_group": "P4/mmm", "cell": {"a": 3.915, "c": 11.805}, "sites": [["Cr", "2g", 0, 0, 0.3339], ["Pd", "1c", 0.5, 0.5, 0], ["Pd", "2e", 0, 0.5, 0.5], ["Pd", "2h", 0.5, 0.5, 0.3356], ["Pd", "4i", 0, 0.5, 0.1713], ["Pt", "1a", 0, 0, 0]]}}, "run_times": {"relaxation_and_ground_state": ["The learned potential PET-OMat, first guess at the structure, which DFT may not use (12 atoms): 7 s on 4 vCPUs (AMD EPYC).", "r²SCAN single point, 6 runs (12 atoms, spin-polarised): from 18 s (50 k-points) to 28 s (243 k-points, light settings) on 4 vCPUs (AMD EPYC), summing to 2.2 min.", "r²SCAN single point, 12 runs (spin-polarised): from 12 s (24 atoms, 100 k-points, light settings) to 32 s (24 atoms, 294 k-points) on 16 vCPUs (AMD EPYC), summing to 3.5 min.", "r²SCAN relaxation, 2 runs (spin-polarised, 4 steps): 12 s (12 atoms, 200 k-points) and 20 s (24 atoms, 100 k-points) on 16 vCPUs (AMD EPYC).", "r²SCAN relaxation (24 atoms, 100 k-points, spin-polarised, 5 steps): 12 min on 16 vCPUs (AMD EPYC).", "r²SCAN single point, 2 runs (24 atoms, 294 k-points, spin-polarised): 4.8 min each on 32 vCPUs (AMD EPYC).", "r²SCAN single point with band energies (24 atoms, 294 k-points, bands at 72 k-points, spin-polarised): 64 s on 16 vCPUs (AMD EPYC).", "r²SCAN single point with density of states (24 atoms, 64 k-points, 512-point k-mesh for the density of states, spin-polarised): 36 s on 16 vCPUs (AMD EPYC).", "r²SCAN+SOC single point with density of states (24 atoms, 64 k-points, 512-point k-mesh for the density of states): 2.0 min on 16 vCPUs (AMD EPYC).", "Together these used 10 vCPU-hours."]}}